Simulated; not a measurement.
{"formula": "Cs2CdMnCl6", "space_group": "Fm-3m", "property": "relaxed structure and formation energy", "method": {"name": "r²SCAN+U+rVV10 (U = 1.7 eV on Mn)", "program": "dft", "known_error": "On oxides and halides with a U in our tests, it missed measured formation enthalpies by 0.03 eV per atom and volumes by 2% on average. Its competing phases and elements may have used any of our builds. Put on one zero, their energies agreed within 0.13 meV per atom in nine of ten, but about one magnetic run in fifty ended in another state."}, "notes": ["A learned potential took the relaxation's first steps, and DFT finished it. No distortion of lower symmetry was looked for, except any that an order of spins or orbitals brings, so the crystal may be unstable against one.", "The hull is built from a list of measured and predicted phases of these elements, in the same method. Most of those were relaxed by a learned potential and then loosely by DFT, which in a few left the potential's cell as it was.", "The energies of the metals with a U, and of O₂, F₂ and Cl₂, each have a shift that is fitted to measured formation enthalpies.", "The formation energy is relative to bcc Cs, hcp Cd, Mn's fitted energy and Cl₂'s fitted energy.", "Our list of phases has no other structure of this formula, so none was compared.", "Its gap is called direct or indirect in the zone of the magnetic cell, which is twice as large as the crystal's primitive cell and folds its bands.", "In our tests on five chlorides and bromides, the gap in r²SCAN with a U was up to 1.5 eV too narrow.", "r²SCAN+U+rVV10 can choose the wrong magnetic order, or give one to a crystal that really has none."], "structure": {"cell": {"a": 10.301}, "sites": [["Cs", "8c", 0.25, 0.25, 0.25], ["Cd", "4a", 0, 0, 0], ["Mn", "4b", 0.5, 0.5, 0.5], ["Cl", "24e", 0.2542, 0, 0]], "relaxed_in": "r²SCAN+U+rVV10 (U = 1.7 eV on Mn)", "before_relaxation": {"source": "a calculated one from the Alexandria database", "space_group": "Fm-3m", "cell": {"a": 10.465}, "sites": [["Cs", "8c", 0.25, 0.25, 0.25], ["Cd", "4a", 0, 0, 0], ["Mn", "4b", 0.5, 0.5, 0.5], ["Cl", "24e", 0.2562, 0, 0]]}}, "values": {"formation_energy_eV_per_atom": -1.887, "energy_above_hull_meV_per_atom": 2, "band_gap_eV": 2.64, "gap_is_direct": true, "least_direct_gap_eV": 2.64, "density_g_per_cm3": 3.92, "volume_Å3_per_atom": 27.33, "magnetic_order": "antiferromagnetic", "kind_of_order_is_decided_in_this_method": true, "net_moment_μB_per_formula_unit": 0.0, "dimensions_of_bonding": 3, "is_polar": false, "nearest_neighbours_Å": {"Mn–Cl": 2.53, "Cd–Cl": 2.62, "Cs–Cl": 3.64}, "neighbours": {"Cs": "12 Cl at 3.64 Å [CsCl₁₂ cuboctahedron]", "Cd": "6 Cl at 2.62 Å [CdCl₆ octahedron]", "Mn": "6 Cl at 2.53 Å [MnCl₆ octahedron]", "Cl": "1 Mn at 2.53 Å, 1 Cd at 2.62 Å (Mn–Cl–Cd 180°) and 4 Cs at 3.64 Å"}, "lowest_mixture_of_other_formulas": [{"formula": "CsCdCl3", "space_group": "P6_3/mmc", "share_of_atoms": 0.5, "formation_energy_eV_per_atom": -1.796, "structure_is_from": "the Materials Project"}, {"formula": "CsMnCl3", "space_group": "R-3m", "share_of_atoms": 0.5, "formation_energy_eV_per_atom": -1.982, "structure_is_from": "the Materials Project"}], "energy_above_that_mixture_meV_per_atom": 2}, "notes_on_the_results": {"notes": ["Through its 6 Cl, Cd shares corners with 6 Mn. Through its 6 Cl, Mn shares corners with 6 Cd. That count leaves out Cs.", "Occupations of the d shells' natural orbitals, out of 1 for each spin, with U = 1.7 eV on Mn: Mn, majority 1.00 × 3, 0.99 × 2 and minority 0.09 × 2, 0.03 × 3."]}, "run_times": {"relaxation_and_ground_state": ["The learned potential PET-OMat, first guess at the structure, which DFT may not use (10 atoms): 7 s on 4 vCPUs (AMD EPYC).", "r²SCAN+U+rVV10 single point, 5 runs (spin-polarised): from 14 s (10 atoms, 4×4×4 k-mesh, light settings) to 35 s (20 atoms, 32 k-points, light settings) on 4 vCPUs (Intel Xeon), summing to 1.8 min.", "r²SCAN+U+rVV10 single point, 2 runs (20 atoms, spin-polarised): 13 s (108 k-points) and 14 s (32 k-points, light settings) on 16 vCPUs.", "r²SCAN+U+rVV10 relaxation (10 atoms, 4×4×4 k-mesh, spin-polarised, 4 steps): 17 s on 16 vCPUs (Intel Xeon).", "r²SCAN+U+rVV10 single point with band energies, 2 runs (20 atoms, 108 k-points, spin-polarised): 21 s (bands at 3 k-points) and 32 s (bands at 29 k-points) on 16 vCPUs (Intel Xeon).", "Together these used 34 vCPU-minutes."]}}